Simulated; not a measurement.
{"formula": "GeO2", "space_group": "P4_2/mnm", "property": "a dopant's or impurity's charge states, levels and formation energy", "of": {"defect": "Fe on Ge's site"}, "series": ["Guests on Ge's site in GeO2 (P4_2/mnm)", "Fe on Ge's site in different crystals"], "results": {"r²SCAN": {"method": {"name": "r²SCAN supercell at one k-point, searched from several starting structures in PBEsol, corrected for its size, and set against HSE06's band edges", "program": "VASP 6.6.1 for the supercells and the alignment of the band edges, and our DFT code for the host's permittivities, gap in HSE06 and competing phases, with our own scripts for the search, the relaxations and the size correction", "known_error": "As it's run here, against 45 measured levels of 3d metals on a site (19 in Si or Ge), this method was 0.21 eV off on average, or 17% of the gap (101% at worst), and mostly too high, where guessing mid-gap is 24% off. Any that it didn't find in the gap (8) count as at its edge. That missed our pass mark, since it often mistook the change from one guest to another. As it's run here, 30 levels of 3d metals were 0.19 eV from measured ones on average, or 22% of their mean depth, and mostly too high. Any that it didn't find in the gap (1) count as at its edge. The tests of the method as it's run here weren't blind: the calculation, and our rules for which values count, were refined after results on those cases had been seen, though nothing was fitted to them. With earlier builds and no larger supercell, a blind test passed our mark on 28 levels of Ti to Cu, nearly all in tetrahedral semiconductors, whose depths were 0.18 eV from measured ones on average (21% of the mean depth), though both in gaps of over 3.5 eV were 0.8 eV too high. Formation energies were checked only for 8 interstitial 3d metals in Si, and were 0.43 eV (16%) from measured ones on average, and mostly too low.", "formation_energies": "They are VASP's, all lowered by 0.20 eV, which is our DFT code's difference from it on single points at a charge of 0, each with its own elements. That is because VASP's PAW files here are lighter."}, "values": {"host_band_gap_in_HSE06_eV": 3.76, "stable_charges": [1, 0, -1], "transition_levels": [{"charges": "+1/0", "above_valence_band_eV": 0.78, "below_conduction_band_eV": 2.97}, {"charges": "0/-1", "above_valence_band_eV": 2.17, "below_conduction_band_eV": 1.59}], "formation_energy_with_fermi_level_at_valence_band_top_eV": {"+1": -0.05, "0": 0.73, "-1": 2.9, "-2": 7.22}, "formation_energy_with_fermi_level_in_mid_gap_eV": 0.73, "growth_for_these_energies": {"favours_the_defect": "most", "chemical_potentials_from_elements_at_0_K_eV": {"Fe": -2.59, "Ge": -3.25}, "in_equilibrium_with": ["O₂ gas at 1000 K and 1 bar", "solid Fe₂O₃ from the Materials Project"]}, "unpaired_electrons": {"+1": 3, "0": 2, "-1": 5}, "capture_of_a_carrier": {"charge_before": 1, "captures": "electron", "zero_phonon_line_eV": 2.97, "relaxation_energy_eV": 0.56, "mean_phonon_energy_meV": 77, "huang_rhys_factor": 7.2, "classical_barrier_to_nonradiative_capture_eV": 2.62, "emission_peak_if_radiative_eV": 2.42, "emission_width_at_300_K_eV": 0.51}, "further_charges_may_be_stable": true}, "bader_charges": {"method": "Bader's partition of r²SCAN's density in our DFT code, on VASP's structures and spins, in units of e. They are usually much smaller than formal charges.", "by_the_cell's_charge": {"+1": {"guest": 2.02, "atom_that_it_replaces": 2.61, "nearest_neighbours": [{"element": "O", "count": 6, "mean_charge": -1.13, "in_the_perfect_crystal": -1.3}]}, "0": {"guest": 1.87, "atom_that_it_replaces": 2.61, "nearest_neighbours": [{"element": "O", "count": 6, "mean_charge": -1.18, "in_the_perfect_crystal": -1.3}]}, "−1": {"guest": 1.94, "atom_that_it_replaces": 2.61, "nearest_neighbours": [{"element": "O", "count": 6, "mean_charge": -1.3, "in_the_perfect_crystal": -1.3}]}}}, "second_code": {"method": "Our DFT code repeated the stable states in r²SCAN as single points on VASP's structures and spins, with its own PAW files and its own energies of the elements. It then searched each for a lower electronic state, with the spin free and the atoms held. The structures, the band edges, any change in a larger supercell and any hydrogen-like estimate are taken from the first calculation, so those aren't checked.", "levels_above_valence_band": {"(+1/0)": {"VASP_eV": 0.78, "dft_eV": 0.84, "difference_as_percent_of_the_gap": 1.6}, "(0/−1)": {"VASP_eV": 2.17, "dft_eV": 2.21, "difference_as_percent_of_the_gap": 1.0}}, "formation_energy_from_the_elements_in_mid_gap": {"dft_eV": 1.39, "difference_as_percent": -12.6}, "search_by_charge": {"+1": "It found no state more than 0.05 eV lower.", "0": "It found no state more than 0.05 eV lower.", "−1": "It found no state more than 0.05 eV lower."}}}, "HSE06": {"method": {"name": "HSE06 supercell at one k-point, with the atoms relaxed from where r²SCAN left them after a search in PBEsol, and also from where the other hybrid did, and corrected for its size", "program": "Our DFT code, after the semilocal runs in VASP 6.6.1, with our own scripts for the search, the relaxations and the size correction", "known_error": "As it's run here, against 45 measured levels of 3d metals on a site (19 in Si or Ge), this method was 0.18 eV off on average, or 16% of the gap (101% at worst), where guessing mid-gap is 24% off. Any that it didn't find in the gap (7) count as at its edge. That missed our pass mark, since it often mistook the change from one guest to another. As it's run here, 30 levels of 3d metals were 0.18 eV from measured ones on average, or 21% of their mean depth. Any that it didn't find in the gap (5) count as at its edge. The tests of the method as it's run here weren't blind: the calculation, and our rules for which values count, were refined after results on those cases had been seen, though nothing was fitted to them."}, "values": {"host_band_gap_eV": 3.78, "stable_charges": [1, 0, -1], "transition_levels": [{"charges": "+1/0", "above_valence_band_eV": 0.23, "below_conduction_band_eV": 3.55}, {"charges": "0/-1", "above_valence_band_eV": 1.25, "below_conduction_band_eV": 2.52}], "capture_of_a_carrier": {"charge_before": 1, "captures": "electron", "zero_phonon_line_eV": 3.55, "relaxation_energy_eV": 0.68, "mean_phonon_energy_meV": 77, "huang_rhys_factor": 8.8, "classical_barrier_to_nonradiative_capture_eV": 3.06, "emission_peak_if_radiative_eV": 2.88, "emission_width_at_300_K_eV": 0.56}, "further_charges_may_be_stable": true}}, "DD-RSH-CAM": {"method": {"name": "DD-RSH-CAM supercell at one k-point, with the atoms relaxed from where r²SCAN left them after a search in PBEsol, and also from where the other hybrid did, and corrected for its size", "program": "Our DFT code, after the semilocal runs in VASP 6.6.1, with our own scripts for the search, the relaxations and the size correction", "known_error": "As it's run here, against 42 measured levels of 3d metals on a site (19 in Si or Ge), this method was 0.23 eV off on average, or 19% of the gap (89% at worst), where guessing mid-gap is 24% off. Any that it didn't find in the gap (7) count as at its edge. That missed our pass mark, since it often mistook the change from one guest to another. It gave no value for 3 more. As it's run here, 27 levels of 3d metals were 0.44 eV from measured ones on average, or 51% of their mean depth. We count that as a miss. Any that it didn't find in the gap (7) count as at its edge. It gave no value for 3 more, which may be the harder ones. The tests of the method as it's run here weren't blind: the calculation, and our rules for which values count, were refined after results on those cases had been seen, though nothing was fitted to them."}, "values": {"host_band_gap_eV": 5.19, "stable_charges": [1, 0, -1], "transition_levels": [{"charges": "+1/0", "above_valence_band_eV": 0.42, "below_conduction_band_eV": 4.77}, {"charges": "0/-1", "above_valence_band_eV": 0.9, "below_conduction_band_eV": 4.3}], "capture_of_a_carrier": {"charge_before": 0, "captures": "electron", "zero_phonon_line_eV": 4.3, "relaxation_energy_eV": 0.91, "mean_phonon_energy_meV": 85, "huang_rhys_factor": 10.6, "classical_barrier_to_nonradiative_capture_eV": 3.17, "emission_peak_if_radiative_eV": 3.39, "emission_width_at_300_K_eV": 0.68}, "further_charges_may_be_stable": true}}}, "formation_energy_from_the_elements_in_mid_gap": {"about": "The guest comes from its element at 0 K, and any atom that it replaces returns to its own, so no compound limits their chemical potentials. The Fermi level is in the middle of HSE06's gap, and each method has its own lowest charge there. The elements have r²SCAN's structures and magnetic orders in each method, but for weak moments and moves worth under 0.05 eV, and any change that r²SCAN found in a larger supercell is added in each. Unless it's noted otherwise, the r²SCAN and rev-vdW-DF2 values are VASP's, shifted by our DFT code's difference from it on single points in r²SCAN. The HSE06 value comes from the same code and supercells as its levels, with no dispersion forces. The rev-vdW-DF2 value comes from single points in VASP on r²SCAN's structures and spins, at each charge within 0.5 eV of the lowest in r²SCAN. HSE06's and rev-vdW-DF2's formation energies haven't been checked against measurements. The charge in mid-gap is 0 in r²SCAN, −1 in HSE06, 0 in rev-vdW-DF2. HSE06's value rests on elemental Fe, and a hybrid is poorly suited to a magnetic metal. The shift of VASP's values is 0.20 eV downwards.", "r²SCAN": {"program": "VASP, shifted towards our DFT code", "charge": 0, "energy_eV": 1.39}, "HSE06": {"program": "our DFT code", "charge": -1, "energy_eV": 1.07, "by_charge_with_fermi_level_at_valence_band_top_eV": {"+1": 1.48, "0": 1.7, "−1": 2.96}}, "rev-vdW-DF2": {"program": "VASP, shifted towards our DFT code", "charge": 0, "energy_eV": 1.16}, "agreement": {"on_the_sign": "they agree", "spread_eV": 0.32, "spread_as_percent_of_the_mean_size": 27}}, "explaining_quantities": {"about": "These are for the first supercell, and the charges that came out stable, except those whose energy is only an estimate. Each functional relaxes from the last one's structure, and stops once it's predicted to gain under 8 meV more (16 in r²SCAN, after its first step), so distances may be a few hundredths of an Å off its own minimum, or still the last one's. One k-point can split bonds that should be equal, by as much as 6% for a soft centre in a narrow gap, and so a splitting of that size doesn't show a real distortion. A guest's move off its site may be false too. Orbitals are Kohn–Sham ones at the supercell's one k-point, which misses the band edges, and count from that functional's own valence-band top with no correction for the cell's charge, so they aren't transition levels. The nearest atoms needn't all be bonded.", "host_band_edges_on_r²SCAN's_structure_with_the_mean_potentials_aligned": {"r²SCAN": {"valence_band_top_eV": 0.0, "conduction_band_bottom_eV": 2.48}, "HSE06": {"valence_band_top_eV": -0.94, "conduction_band_bottom_eV": 2.82}}, "host_static_permittivity_in_r²SCAN_principal_values": [10.5, 14.3, 14.3], "r²SCAN": {"moments_and_shares": "within VASP's atomic spheres", "nearest_atoms_of_the_replaced_atom_Å": {"O": [1.88, 1.88, 1.88, 1.88, 1.9, 1.9]}, "by_charge": {"+1": {"nearest_atoms_Å": {"O": [1.84, 1.84, 1.84, 1.84, 1.88, 1.88]}, "guest_off_its_site_Å": 0.0, "largest_move_of_a_host_atom_Å": 0.04, "the_cell's_moment_μB": 3, "moment_on_the_guest_μB": 2.48, "highest_filled_orbital": {"eV": -0.2, "percent_on_the_guest": 0}, "lowest_empty_orbital": {"eV": 0.09, "percent_on_the_guest": 84}}, "0": {"nearest_atoms_Å": {"O": [1.87, 1.87, 1.87, 1.87, 1.88, 1.88]}, "guest_off_its_site_Å": 0.0, "largest_move_of_a_host_atom_Å": 0.02, "the_cell's_moment_μB": 2, "moment_on_the_guest_μB": 1.74, "highest_filled_orbital": {"eV": 0.02, "percent_on_the_guest": 84}, "lowest_empty_orbital": {"eV": 1.4, "percent_on_the_guest": 80}}, "-1": {"nearest_atoms_Å": {"O": [1.96, 1.96, 1.96, 1.96, 1.97, 1.97]}, "guest_off_its_site_Å": 0.0, "largest_move_of_a_host_atom_Å": 0.08, "the_cell's_moment_μB": 5, "moment_on_the_guest_μB": 4.16, "highest_filled_orbital": {"eV": 0.56, "percent_on_the_guest": 41}, "lowest_empty_orbital": {"eV": 2.38, "percent_on_the_guest": 92}}}}, "HSE06": {"moments_and_shares": "Hirshfeld's and Voronoi's, in our DFT code", "nearest_atoms_of_the_replaced_atom_Å": {"O": [1.88, 1.88, 1.88, 1.88, 1.91, 1.91]}, "by_charge": {"+1": {"nearest_atoms_Å": {"O": [1.83, 1.83, 1.84, 1.84, 1.88, 1.88]}, "guest_off_its_site_Å": 0.0, "largest_move_of_a_host_atom_Å": 0.04, "the_cell's_moment_μB": 3, "moment_on_the_guest_μB": 2.77, "highest_filled_orbital": {"eV": -0.19, "percent_on_the_guest": 0}, "lowest_empty_orbital": {"eV": 1.7, "percent_on_the_guest": 38}}, "0": {"nearest_atoms_Å": {"O": [1.86, 1.87, 1.87, 1.86, 1.88, 1.88]}, "guest_off_its_site_Å": 0.0, "largest_move_of_a_host_atom_Å": 0.03, "the_cell's_moment_μB": 2, "moment_on_the_guest_μB": 1.86, "highest_filled_orbital": {"eV": -0.16, "percent_on_the_guest": 0}, "lowest_empty_orbital": {"eV": 2.99, "percent_on_the_guest": 53}}, "-1": {"nearest_atoms_Å": {"O": [1.97, 1.96, 1.97, 1.97, 1.98, 1.98]}, "guest_off_its_site_Å": 0.0, "largest_move_of_a_host_atom_Å": 0.09, "the_cell's_moment_μB": 5, "moment_on_the_guest_μB": 4.23, "highest_filled_orbital": {"eV": 0.17, "percent_on_the_guest": 23}, "lowest_empty_orbital": {"eV": 4.24, "percent_on_the_guest": 84}}}}, "DD-RSH-CAM": {"moments_and_shares": "Hirshfeld's and Voronoi's, in our DFT code", "nearest_atoms_of_the_replaced_atom_Å": {"O": [1.87, 1.87, 1.87, 1.87, 1.92, 1.92]}, "by_charge": {"+1": {"nearest_atoms_Å": {"O": [1.89, 1.89, 1.89, 1.89, 1.92, 1.92]}, "guest_off_its_site_Å": 0.0, "largest_move_of_a_host_atom_Å": 0.05, "the_cell's_moment_μB": 3, "moment_on_the_guest_μB": 3.86, "highest_filled_orbital": {"eV": -0.23, "percent_on_the_guest": 0}, "lowest_empty_orbital": {"eV": 1.71, "percent_on_the_guest": 17}}, "0": {"nearest_atoms_Å": {"O": [1.89, 1.9, 1.9, 1.9, 1.99, 1.99]}, "guest_off_its_site_Å": 0.0, "largest_move_of_a_host_atom_Å": 0.08, "the_cell's_moment_μB": 4, "moment_on_the_guest_μB": 4.08, "highest_filled_orbital": {"eV": -0.19, "percent_on_the_guest": 0}, "lowest_empty_orbital": {"eV": 2.08, "percent_on_the_guest": 21}}, "-1": {"nearest_atoms_Å": {"O": [1.97, 1.97, 1.97, 1.97, 1.99, 1.99]}, "guest_off_its_site_Å": 0.0, "largest_move_of_a_host_atom_Å": 0.1, "the_cell's_moment_μB": 5, "moment_on_the_guest_μB": 4.41, "highest_filled_orbital": {"eV": -0.1, "percent_on_the_guest": 0}, "lowest_empty_orbital": {"eV": 6.49, "percent_on_the_guest": 0}}}}}, "structure": {"host": {"relaxed_in": "r²SCAN", "relaxed_by": "our DFT code", "cell": {"a": 4.412, "c": 2.87}, "sites": [["Ge", "2a", 0, 0, 0], ["O", "4f", 0.3061, 0.3061, 0]], "starting_structure": "a measured one from the Crystallography Open Database"}, "defect_in_r²SCAN": {"supercell_vectors_Å": [[0.0, 8.823, -5.74], [8.823, 0.0, -5.74], [-8.823, 0.0, -5.74]], "the_16_nearest_atoms_from_the_guest_by_charge_Å": {"+1": [["O", 0.85, -0.85, -1.4], ["O", -0.85, 0.85, 1.4], ["O", 0.85, -0.85, 1.4], ["O", -0.85, 0.85, -1.4], ["O", 1.33, 1.33, 0.0], ["O", -1.33, -1.33, 0.0], ["Ge", 0.0, 0.0, -2.88], ["Ge", 0.0, 0.0, 2.88], ["O", 3.07, -1.35, 0.0], ["O", 1.35, -3.07, 0.0], ["O", -3.07, 1.35, 0.0], ["O", -1.35, 3.07, 0.0], ["O", 1.34, 1.34, -2.86], ["O", 1.34, 1.34, 2.86], ["O", -1.34, -1.34, -2.86], ["O", -1.34, -1.34, 2.86]], "0": [["O", 0.85, -0.85, -1.43], ["O", -0.85, 0.85, 1.43], ["O", -0.85, 0.85, -1.43], ["O", 0.85, -0.85, 1.43], ["O", 1.33, 1.33, 0.0], ["O", -1.33, -1.33, 0.0], ["Ge", 0.0, 0.0, -2.86], ["Ge", 0.0, 0.0, 2.87], ["O", -3.07, 1.35, 0.0], ["O", 3.07, -1.35, 0.0], ["O", -1.35, 3.07, 0.0], ["O", 1.35, -3.07, 0.0], ["Ge", -2.2, 2.2, -1.43], ["Ge", -2.2, 2.2, 1.43], ["Ge", 2.2, -2.2, -1.43], ["Ge", 2.2, 2.2, 1.44]], "-1": [["O", 0.89, -0.89, -1.51], ["O", 0.89, -0.89, 1.51], ["O", -0.89, 0.89, -1.51], ["O", -0.89, 0.89, 1.51], ["O", 1.39, 1.39, 0.0], ["O", -1.39, -1.39, 0.0], ["Ge", 0.0, 0.0, -2.86], ["Ge", 0.0, 0.0, 2.86], ["O", 1.35, -3.07, 0.0], ["O", -3.07, 1.35, 0.0], ["O", 3.07, -1.35, 0.0], ["O", -1.35, 3.07, 0.0], ["Ge", -2.2, 2.2, -1.44], ["Ge", 2.19, -2.2, 1.44], ["Ge", -2.2, 2.2, 1.44], ["Ge", 2.19, -2.2, -1.44]]}}}, "notes": {"on all the methods": ["Charges from +2 to −2 were calculated, in a supercell of 96 atoms whose images lie 10.5 Å apart. There, at one mean-value k-point, away from Γ, VASP relaxed 63 defect structures with PBEsol, and then, with r²SCAN, the best at each charge that the defect held. A relaxation stops, often at its first step in the second functional, once it is predicted to gain under 4 meV more in the first or 8 meV in the second (16 after its first step), and that gain is counted. One that runs out of steps may have up to 50 meV left. The size correction (after Kumagai and Oba) uses a static permittivity of 10.5 to 14.3 by axis. Of the structures in PBEsol, 12 began from random distortions, at charges of +1, 0 and −1. Where PBEsol left other forms near the best there, the lowest few were relaxed in r²SCAN too. Last, at +1, ten in PBEsol began with two of the host's O atoms joined. That stage found no clearly lower state that is counted.", "With r²SCAN, VASP also ran the states that are stable or nearly so in a larger supercell, of 234 atoms whose images lie 13.5 Å apart, but not every run there finished and came to rest. So they all keep the first cell's energies.", "The search was cut short on the side of more negative charges, so one that isn't counted may be stable near the conduction band.", "Only the nearest neighbours are listed, so longer bonds may be left out.", "Every value leaves out spin–orbit coupling, which in r²SCAN hardly changes the host's gap.", "The host was relaxed with its symmetry kept. On a coarser k-mesh that both codes took, VASP's gap with the supercell's PAW files differs from our DFT code's in HSE06 by −0.042 eV (−1.1%), and in DD-RSH-CAM by −0.134 eV (−2.6%). The conduction-band bottom is set by our DFT code's gap, so depths below it from VASP's cells would change by as much against VASP's own.", "DD-RSH-CAM's share of exact exchange comes from the electronic permittivity in r²SCAN, and wasn't made self-consistent. Fitted to the screening in the random-phase approximation on r²SCAN's bands, its inverse range is 1.53 Å⁻¹.", "The search can still miss a lower structure. In 91 settled defects of a random sample, twelve further random starting structures at each charge that they held lowered the least energy at some Fermi level by over 0.1 eV in 11, in r²SCAN's first supercell. The median of those falls was 0.4 eV (17% of the gap), and the largest 1.9 eV. Counting unstable charges too, 27 of 424 states fell by over 0.1 eV. This record's values include no such further random structures.", "To scale any error here, 0.1 eV is 2.7% of this crystal's gap in HSE06. The tests and other runs of ours that the methods' notes cite mostly used earlier builds of the programs."], "on r²SCAN": ["Aligned by the mean electrostatic potential, HSE06's valence-band top lies 0.94 eV below r²SCAN's, and its conduction-band bottom 0.34 eV above r²SCAN's, whose gap is 2.48 eV with the supercell's settings. Unless it is said below, a deep level stays put while those edges move, so its depth changes by that edge's shift.", "At a charge of −1, with five unpaired electrons and 86% of the atoms' spin on one Fe, it has 6 O at 1.96 Å, where Ge had 6 O at 1.88 to 1.91 Å. At a charge of 0, with two unpaired electrons and 88% of the atoms' spin on one Fe, it has 6 O at 1.87 Å, where Ge had 6 O at 1.88 to 1.91 Å. At a charge of +1, with three unpaired electrons and 84% of the atoms' spin on one Fe, it has 6 O at 1.84 to 1.88 Å, where Ge had 6 O at 1.88 to 1.91 Å.", "At a charge of +1 the defect can capture an electron from the conduction-band bottom, which frees 2.97 eV. The atoms then move, by 0.8 amu^½ Å in mass-weighted distance, and give 0.56 eV to phonons, so the emission peaks at 2.42 eV. Of that relaxation, 0.33 eV is the correction for the cell's size, mostly for the ions' polarisation beyond it. The motion and its forces are only those within the cell. By the forces that set off that motion, the phonons' mean energy is 77 meV, and so the Huang–Rhys factor is 7.2. That makes the band 0.49 eV wide at half its height in the cold, and 0.51 eV at 300 K. The two states' parabolas cross 2.6 eV up, which is the classical barrier to capture without light. Any error in HSE06's gap passes into these energies. Stiff modes rule the phonons' mean energy, so the Huang–Rhys factor is a lower bound. This isn't the light of a transition within Fe's own d or f shells, which wasn't calculated. In our tests of an earlier version of this method in GaN, emission peaks were 0.15 to 0.9 eV too low, or 4 to 26% of its gap.", "At a charge of −2 at least one starting structure didn't settle, or moved atoms too far out for this cell, and is left out. Where Fe has a partly filled d or f shell, its levels are less sure, since r²SCAN misplaces such a shell.", "O₂ is taken as no richer than at 1000 K and 1 bar, and all else is at 0 K. With the Fermi level less than 0.05 eV above the valence-band top, or less than 0.86 eV below the conduction-band bottom, its energy is below zero, so it would form until it had pushed the Fermi level back.", "The level (+1/0) lies inside r²SCAN's own valence band, and would leave the gap if it moved with that edge to HSE06's. HSE06 often makes so wide a gap too narrow, by a few tenths of an eV or, in the widest, by over 2 eV, so levels may lie further from one edge or both than is given, and one just inside the true gap may be missed. The edges' error also passes into the formation energies of charged states, and of those with a shallow or localised carrier.", "The chemical potentials rest on energies at 0 K in r²SCAN, by our DFT code, of the elements, the host and any competing phases, each relaxed within its symmetry and searched for lower magnetic states in small cells. Those phases were picked from lists of known and predicted crystals by earlier calculations and learned potentials' estimates, so one may have been missed. Unmeasured cells that seem to be only the host with a little of the guest weren't counted."], "on HSE06": ["Our DFT code then relaxed the perfect cell and eight of the defect's structures in HSE06, on the same lattice. The perfect cell's atoms moved by up to 0.01 Å, which gained 0.04 eV, and the defect's structures were given the same moves beforehand. The valence-band top and the gap of 3.78 eV are HSE06's by our DFT code for the crystal's own cell, whose atoms were relaxed likewise, but on a k-mesh and with its symmetry kept. That widened the gap by 0.02 eV.", "At each structure's end our DFT code searched for a lower electronic state, with the net spin free. The atoms were held in that search, so it can miss a state that is lower only once they have moved. For the states that count it found none more than 0.03 eV lower.", "At a charge of 0 the defect was also relaxed from the structure and spin that it has in DD-RSH-CAM, which gave no clearly lower state that it holds tightly.", "As the Fermi level rises through the gap, the defect's charge goes from +1 to 0, then −1. (+1/0) lies 0.23 eV above the valence-band top and 3.55 eV below the conduction-band bottom. (0/−1) lies 1.25 eV above the valence-band top and 2.52 eV below the conduction-band bottom.", "Counting from the valence-band top, the study from r²SCAN's energies, in HSE06's gap of 3.76 eV on r²SCAN's structure, has (+1/0) at 0.78 eV; (0/−1) at 2.17 eV.", "At a charge of −1, with five unpaired electrons and 85% of the atoms' spin on one Fe, it has 6 O at 1.97 Å, where Ge had 6 O at 1.87 to 1.92 Å. At a charge of 0, with two unpaired electrons and 91% of the atoms' spin on one Fe, it has 6 O at 1.87 Å, where Ge had 6 O at 1.87 to 1.92 Å. At a charge of +1, with three unpaired electrons and 89% of the atoms' spin on one Fe, it has 6 O at 1.83 to 1.88 Å, where Ge had 6 O at 1.87 to 1.92 Å.", "The defect's own relaxation in HSE06 gained 0.01 eV at +1, 0.01 eV at 0, 0.01 eV at −1 and 0.09 eV at −2.", "At a charge of +1 the defect can capture an electron from the conduction-band bottom, which frees 3.55 eV. The atoms then move, by 1.0 amu^½ Å in mass-weighted distance, and give 0.68 eV to phonons, so the emission peaks at 2.88 eV. Of that relaxation, 0.34 eV is the correction for the cell's size, mostly for the ions' polarisation beyond it. The motion and its forces are only those within the cell. By the forces that set off that motion, the phonons' mean energy is 77 meV, and so the Huang–Rhys factor is 8.8. That makes the band 0.54 eV wide at half its height in the cold, and 0.56 eV at 300 K. The two states' parabolas cross 3.1 eV up, which is the classical barrier to capture without light. Any error in HSE06's gap passes into these energies. Stiff modes rule the phonons' mean energy, so the Huang–Rhys factor is a lower bound. This isn't the light of a transition within Fe's own d or f shells, which wasn't calculated. This hybrid's light, as it's calculated here, wasn't checked against measurement.", "At a charge of −2 at least one starting structure didn't settle, or moved atoms too far out for this cell, and is left out. Where Fe has a partly filled d or f shell, its levels are less sure, since its starting structures and spins come from semilocal functionals, and a hybrid too can misplace such a shell.", "HSE06 often makes so wide a gap too narrow, by a few tenths of an eV or, in the widest, by over 2 eV, so levels may lie further from one edge or both than is given, and one just inside the true gap may be missed."], "on DD-RSH-CAM": ["Our DFT code then relaxed the perfect cell and eight of the defect's structures in DD-RSH-CAM, on the same lattice. The perfect cell's atoms moved by up to 0.01 Å, which gained 0.12 eV, and the defect's structures were given the same moves beforehand. The valence-band top and the gap of 5.19 eV are DD-RSH-CAM's by our DFT code for the crystal's own cell, whose atoms were relaxed likewise, but on a k-mesh and with its symmetry kept. That widened the gap by 0.04 eV. DD-RSH-CAM's share of exact exchange falls from 100% at short range to 25% at long range, which is the inverse of the crystal's electronic permittivity, and is half way between at 0.3 Å.", "At each structure's end our DFT code searched for a lower electronic state, with the net spin free. The atoms were held in that search, so it can miss a state that is lower only once they have moved. At a charge of 0 the state that counts is that search's, with four unpaired electrons, and lies 0.89 eV below the state with two unpaired electrons from which the search began, which is part of its gain on relaxing.", "At a charge of 0 the defect was also relaxed from the structure and spin that it has in HSE06, which gave no clearly lower state that it holds tightly.", "As the Fermi level rises through the gap, the defect's charge goes from +1 to 0, then −1. (+1/0) lies 0.42 eV above the valence-band top and 4.77 eV below the conduction-band bottom. (0/−1) lies 0.90 eV above the valence-band top and 4.30 eV below the conduction-band bottom.", "Counting from the valence-band top, the study from r²SCAN's energies, in HSE06's gap of 3.8 eV, has (+1/0) at 0.78 eV; (0/−1) at 2.17 eV.", "At a charge of −1, with five unpaired electrons and 88% of the atoms' spin on one Fe, it has 6 O at 1.98 Å, where Ge had 6 O at 1.87 to 1.92 Å. At a charge of 0, with four unpaired electrons and 88% of the atoms' spin on one Fe, it has 6 O at 1.89 to 1.99 Å, where Ge had 6 O at 1.87 to 1.92 Å. At a charge of +1, with three unpaired electrons and 80% of the atoms' spin on one Fe, it has 6 O at 1.89 to 1.92 Å, where Ge had 6 O at 1.87 to 1.92 Å.", "The defect's own relaxation in DD-RSH-CAM gained 0.11 eV at +1, 0.90 eV at 0, 0.03 eV at −1 and 0.19 eV at −2.", "At a charge of 0 the defect can capture an electron from the conduction-band bottom, which frees 4.30 eV. The atoms then move, by 1.1 amu^½ Å in mass-weighted distance, and give 0.91 eV to phonons, so the emission peaks at 3.39 eV. Of that relaxation, 0.36 eV is the correction for the cell's size, mostly for the ions' polarisation beyond it. The motion and its forces are only those within the cell. By the forces that set off that motion, the phonons' mean energy is 85 meV, and so the Huang–Rhys factor is 11. That makes the band 0.66 eV wide at half its height in the cold, and 0.68 eV at 300 K. The two states' parabolas cross 3.2 eV up, which is the classical barrier to capture without light. Any error in DD-RSH-CAM's gap passes into these energies. Stiff modes rule the phonons' mean energy, so the Huang–Rhys factor is a lower bound. This isn't the light of a transition within Fe's own d or f shells, which wasn't calculated. This hybrid's light, as it's calculated here, wasn't checked against measurement.", "At a charge of −2 at least one starting structure didn't settle, or moved atoms too far out for this cell, and is left out. Where Fe has a partly filled d or f shell, its levels are less sure, since its starting structures and spins come from semilocal functionals, and a hybrid too can misplace such a shell.", "In our tests on oxides of Zn, Cd or main-group metals, DD-RSH-CAM's gap was usually wider than the measured one, in nine of them by 0.7 eV on average. So this gap may be too wide, and levels may lie nearer one edge or both than is given."]}, "run_times": ["HSE06 single point, with a search for lower states, in our DFT code, 2 runs (96 atoms): 416 to 816 s each on 8 vCPUs (AMD EPYC).", "HSE06 relaxation, with a search for lower states, in our DFT code, 9 runs (96 atoms): 281 to 6,146 s each on 8 vCPUs (AMD EPYC, Intel Xeon).", "HSE06 band edges of the host in our DFT code (6 atoms): 5 s on 16 vCPUs (AMD EPYC).", "HSE06 relaxation of the host's own cell in our DFT code (6 atoms): 18 s on 8 vCPUs (AMD EPYC).", "HSE06 band edges of the host in our DFT code (6 atoms): 11 s on 8 vCPUs (AMD EPYC).", "DD-RSH-CAM single point, with a search for lower states, in our DFT code, 2 runs (96 atoms): 690 to 775 s each on 8 vCPUs (AMD EPYC, Intel Xeon).", "DD-RSH-CAM relaxation, with a search for lower states, in our DFT code, 9 runs (96 atoms): 439 to 8,175 s each on 8 vCPUs (AMD EPYC, Intel Xeon).", "DD-RSH-CAM band edges of the host in our DFT code (6 atoms): 8 s on 16 vCPUs (AMD EPYC).", "DD-RSH-CAM relaxation of the host's own cell in our DFT code (6 atoms): 23 s on 8 vCPUs (AMD EPYC).", "DD-RSH-CAM band edges of the host in our DFT code (6 atoms): 26 s on 8 vCPUs (AMD EPYC).", "HSE06 single point of a reference in our DFT code, 2 runs (1 to 2 atoms): 20 to 72 s each on 8 vCPUs (AMD EPYC).", "r²SCAN single point, with a search for lower states, in our DFT code, 4 runs (96 atoms): 151 to 477 s each on 8 vCPUs (AMD EPYC, Intel Xeon).", "r²SCAN single point of a reference in our DFT code, 2 runs (1 to 2 atoms): 4 to 8 s each on 8 vCPUs (AMD EPYC)."]}